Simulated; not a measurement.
{"step": "CCHC(C)CHCCHC* → CCHC(C)CHC* + CHC*", "face": "Ru(10-11)", "about": "Part of a network of reactions for the thermal atomic layer deposition of Ru on itself. The slab was cut from the crystal at rev-vdW-DF2's lattice (a = 2.711, c = 4.276 Å), and is 6.5 Å thick, with its lowest 50% of atoms held. In rev-vdW-DF2 its surface energy is 10% above that of the lowest face that was tried, (0001). In rev-vdW-DF2's tests of this slab with Cl, CO and an adatom, a finer k-mesh than the energies' moved an energy of adsorption by up to 0.02 eV (1.0%), a wider cell (where the site was the same) by 0.008 eV (0.4%), and more held layers by 0.09 eV (4.8%), where the percentages are of those energies' mean size.", "method": "Plane-wave PAW DFT in our DFT code. rev-vdW-DF2 made the structures and vibrations, from starts that learned potentials proposed, and r²SCAN+rVV10, optB88-vdW and RPBE are single points on those structures. optB88-vdW is close kin to rev-vdW-DF2, so their agreement shows little, and RPBE has no dispersion, so it binds large fragments too weakly. A star marks what is adsorbed. Each fragment is alone in its cell on a clean face, where a film that grows is crowded and rough. Energies are electronic, with no zero-point energy unless they say so. The slab is Ru56, with its lowest 28 atoms held, in a cell of 0.93 nm² by 22.5 Å, with a dipole correction. Its k-mesh is 2×2 shifted for structures and 3×3 for energies, which are extrapolated from a Gaussian smearing of 0.2 eV. Each energy had a search for lower electronic states. rev-vdW-DF2's also tested for a magnet, and the other methods have spin only where it found one. Wavenumbers are with the slab held still, so by the reduced mass the stretch of a bond to one of its atoms is too low, by up to about half where that atom is much the lighter. Reactants and products are each at their lowest found, and apart, from runs that aren't among those timed here. Atoms count as bonded within 1.22 times the sum of their covalent radii plus 0.1 Å, and hollows of different stacking aren't told apart.", "search": "The learned potential PET-MAD began 18 scans and 40 guesses with the bonds half made, and refined the lowest, which it also tried at 24 other places. Another learned potential climbed from 32 copies of the lowest tops. DFT tried 2 of the lowest paths, and a lower one may exist. Moves between sites and conformers are taken to be faster than the step. One calculator jumped between all these structures, which is the likely cause of any warning on its trajectory's energy.", "known_errors": ["Against 15 barriers of small molecules on Ru, Rh, Ir and NiAl, derived from measurements (three are those of functionals that match molecular beams, one of them RPBE), the mean absolute error was 0.41 eV (46% of the mean size) in rev-vdW-DF2, 0.50 (55%) in r²SCAN+rVV10, 0.35 (39%) in optB88-vdW and 0.16 (18%) in RPBE. On average rev-vdW-DF2 put the 7 from the gas 0.56 eV (77%) too low, the 5 splittings on the surface 0.29 eV (31%) too low and the 3 recombinations 0.28 eV (22%) too high. In rev-vdW-DF2, 29 differences between them of over 0.2 eV (0.87 on average) were 58% off, and 86% had the right sign. So rev-vdW-DF2 missed our pass mark (0.2 eV and 25%, with differences under 50% off and 85% right in sign). RPBE met it. Trends between faces are barely tested. No measured case had a halogen, a precursor or a large ligand, or was on Mo or a silicide.", "A random 162 steps were searched again on PET-MAD alone, about three times as hard and from another seed. In rev-vdW-DF2 its top was over 0.1 eV lower (about 14% of a typical barrier) in 24, and that much higher in 11. Only 10 of the lower ones were converged saddles that lead to the products, and those were at most 0.5 eV lower.", "As a test of the program alone, VASP made r²SCAN+rVV10 single points on the same structures for 1099 steps of smaller fragments without spin. Its barriers differed from our DFT code's by a mean 0.004 eV (0.6% of their mean size), and by at most 0.03."], "outcome": "The top is a saddle that was converged on DFT's forces, with a negative curvature along its mode. DFT relaxations from its two sides gave the structures before and after it. Those could stop at 0.05 eV/Å, so either may be a shelf and no true minimum.", "top_above_the_reactants_eV": {"rev-vdW-DF2": 0.94, "r²SCAN+rVV10": 0.93, "optB88-vdW": 1.0, "RPBE": 1.03, "range": "0.10 eV, 10% of their mean size (0.07 eV without RPBE)"}, "reaction_energy_eV": {"rev-vdW-DF2": -0.15, "r²SCAN+rVV10": -0.25, "optB88-vdW": -0.07, "RPBE": -0.14, "range": "0.18 eV, 118% of their mean size (0.18 eV without RPBE)", "signs": "agree"}, "rates": {"about": "By transition-state theory, at kT/h over the highest in free energy of the top and the two sides, with no tunnelling, diffusion or count of equivalent paths. Where two fragments meet, a constant is per site, and is to be multiplied by both coverages. The adsorbate's atoms vibrate harmonically on a rigid slab, with imaginary modes and those under 50 cm⁻¹ raised to that, which understates the entropy of what is loosely bound.", "°C": [200, 300, 400], "forward": {"rev-vdW-DF2_zero_point_change_to_the_top_eV": -0.08, "rev-vdW-DF2_prefactor_over_the_top_at_300_°C_per_s": "1.8e+13", "log10_rate_constant_per_s": {"rev-vdW-DF2": [4.0, 5.7, 6.9], "r²SCAN+rVV10": [4.1, 5.7, 6.9], "optB88-vdW": [3.3, 5.1, 6.4], "RPBE": [3.0, 4.9, 6.2], "range": [1.1, 0.8, 0.7], "range_without_RPBE": [0.8, 0.6, 0.5]}}, "backward": {"rev-vdW-DF2_zero_point_change_to_the_top_eV": 0.01, "rev-vdW-DF2_prefactor_over_the_top_at_300_°C_per_s": "6.4e+12", "log10_rate_constant_per_s": {"rev-vdW-DF2": [1.1, 3.2, 4.6], "r²SCAN+rVV10": [0.1, 2.3, 3.9], "optB88-vdW": [1.2, 3.3, 4.7], "RPBE": [0.3, 2.5, 4.0], "range": [1.1, 1.0, 0.8], "range_without_RPBE": [1.1, 1.0, 0.8]}}}, "in_rev-vdW-DF2": {"apart": {"CCHC(C)CHCCHC*": "C to 3 Ru (×2); C to 1 Ru (×4); C to 4 Ru (×2)", "CHC*": "C to 4 Ru; C to 2 Ru", "CCHC(C)CHC*": "C to 3 Ru; C to 1 Ru (×3); C to 4 Ru (×2)"}, "along_the_path": {"before": {"eV_against_the_top_on_the_structures_mesh": -0.44, "parting_C2–C4_Å": 1.48, "bonded": "C to 4 Ru (×3); C to 1 Ru (×4); C to 3 Ru"}, "top": {"eV_against_the_top_on_the_structures_mesh": 0.0, "parting_C2–C4_Å": 1.93, "bonded": "C to 4 Ru (×3); C to 2 Ru; C to 1 Ru (×3); C to 3 Ru"}, "after": {"eV_against_the_top_on_the_structures_mesh": -0.28, "parting_C2–C4_Å": 2.45, "bonded": "C to 4 Ru (×2); C to 2 Ru; C to 3 Ru (×2); C to 1 Ru (×3)"}}, "at_the_top": {"bonds_to_the_slab_Å": {"C1–Ru(s)": [2.02, 2.13, 2.18, 2.28], "C2–Ru(s)": [2.14, 2.27], "C4–Ru(s)": [2.1, 2.17, 2.24, 2.42], "C5–Ru(s)": [2.24], "C7–Ru(s)": [2.23], "C8–Ru(s)": [2.1, 2.14, 2.15, 2.24], "C9–Ru(s)": [2.37], "C11–Ru(s)": [1.99, 2.01, 2.13]}, "own_bonds_Å": {"C1–C2": 1.38, "C4–C5": 1.45, "C5–C7": 1.44, "C7–C8": 1.46, "C7–C9": 1.49, "C9–C11": 1.41}, "bader_charge_e": -2.11, "bader_charges_e": {"C1": -0.49, "C2": -0.24, "C4": -0.41, "C5": -0.07, "C7": -0.04, "C8": -0.54, "C9": -0.08, "C11": -0.47}, "work_function_eV": {"clean": 5.2, "with_it": 4.5}, "d_band_centre_of_the_bonded_atoms_when_clean_eV": -1.38, "largest_move_of_a_slab_atom_Å": 0.16, "wavenumbers_cm-1": "275i 220 242 250 280 336 343 360 383 404 422 457 487 488 534 567 620 680 692 760 831 917 1010 1119 1123 1157 1230 1300 1328 1340 3035 3037 3073", "structure_Å": "C1 0.00 0.00 0.94; C2 0.32 -1.14 1.65; H3 0.50 -1.27 2.71; C4 -0.04 -2.96 1.14; C5 0.93 -3.65 1.96; H6 1.67 -3.12 2.56; C7 1.03 -5.08 1.81; C8 0.05 -5.66 0.89; C9 2.28 -5.82 2.09; H10 2.89 -5.57 2.97; C11 2.48 -6.96 1.28; Ru(s) 1.28 1.23 -0.24; Ru(s) 1.30 -1.48 -0.22; Ru(s) -1.33 -1.54 0.15; Ru(s) 3.52 -8.23 0.15; Ru(s) 1.31 -4.16 -0.20; Ru(s) -1.33 -4.24 0.09; Ru(s) 1.26 -6.97 -0.32; Ru(s) -1.37 -6.95 0.05; Ru(s) 3.53 -5.53 0.09"}}, "run_times": ["a search for a fragment's poses with the learned potential PET-MAD (67 atoms): 810 s on 16 vCPUs (Intel Xeon).", "a search for a step's saddles with the learned potential PET-MAD (67 atoms): 590 s on 16 vCPUs (Intel Xeon).", "rev-vdW-DF2 search for a saddle and its ends in our DFT code, with the learned potential PET-MAD choosing the steps (67 atoms): 1,148 s on 16 vCPUs (Intel Xeon).", "rev-vdW-DF2 relaxation of a slab in our DFT code (56 atoms): 27 s on 16 vCPUs (AMD EPYC).", "rev-vdW-DF2 single point on a slab in our DFT code, with a search for lower electronic states, 3 runs (56 to 67 atoms): 19 to 256 s each on 16 vCPUs (AMD EPYC).", "r²SCAN+rVV10 single point on a slab in our DFT code, with a search for lower electronic states, 2 runs (56 to 67 atoms): 124 to 134 s each on 16 vCPUs (AMD EPYC).", "optB88-vdW single point on a slab in our DFT code, with a search for lower electronic states, 2 runs (56 to 67 atoms): 40 to 45 s each on 16 vCPUs (AMD EPYC).", "RPBE single point on a slab in our DFT code, with a search for lower electronic states, 2 runs (56 to 67 atoms): 65 to 132 s each on 16 vCPUs (Intel Xeon).", "searches for saddles and their ends with a learned potential, and not DFT (67 atoms): 18 s on one shared H100.", "rev-vdW-DF2 force constants of an adsorbate by finite differences in our DFT code, 2 runs (67 atoms): 393 to 445 s each on 16 vCPUs (Intel Xeon)."]}